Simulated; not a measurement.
{"formula": "YAu4Al3", "space_group": "P4/mmm", "property": "electric field gradients and quadrupole couplings", "method": {"name": "r²SCAN", "program": "dft", "known_error": "These runs use's own PAW data, which differ from the ground state's."}, "notes": ["The gradients are for atoms at rest. Vzz is the tensor's principal value of largest size. A coupling is the size of eQVzz/h, for the isotope's tabulated quadrupole moment Q (Stone, IAEA, INDC(NDS)-0833, 2021). A site's number counts its element's sites in the structure's order.", "Spin–orbit coupling is left out, which can move the gradients at and beside Au. In our tests it moved some heavy elements' by next to nothing, and Bi's in Bi₂Se₃ by over half."], "caution": "Some of these results are doubtful; see the notes after them.", "structure": {"cell": {"a": 4.372, "c": 8.044}, "sites": [["Y", "1a", 0, 0, 0], ["Au", "4i", 0, 0.5, 0.3167], ["Al", "1b", 0, 0, 0.5], ["Al", "2h", 0.5, 0.5, 0.1567]], "relaxed_in": "r²SCAN", "starting_structure": "a calculated one from the Alexandria database"}, "values": {"sites": {"Y": {"Vzz_1e21_V_per_m2": 0.43, "asymmetry": 0.0}, "Au": {"Vzz_1e21_V_per_m2": -8.64, "asymmetry": 0.32, "Vzz_axis": "along c", "isotope": "197Au", "quadrupole_coupling_size_MHz": 114, "highest_NQR_line_MHz": 58.1}, "Al1": {"Vzz_1e21_V_per_m2": 1.11, "asymmetry": 0.0, "isotope": "27Al", "quadrupole_coupling_size_MHz": 3.92, "highest_NQR_line_MHz": 1.18}, "Al2": {"Vzz_1e21_V_per_m2": -0.82, "asymmetry": 0.0, "isotope": "27Al", "quadrupole_coupling_size_MHz": 2.91, "highest_NQR_line_MHz": 0.873}}}, "ground_state": {"method": "r²SCAN", "program": "dft", "energy_above_hull_meV_per_atom": 105, "magnetic_order": "none"}, "notes_on_the_results": {"notes": ["By Löwdin's projections in the DFT code, Au's d orbitals hold 9.62 electrons, and dxy + dx²−y² − (dxz + dyz)/2 − dz² is +0.01, with z along the axis of Vzz. These counts move charge from anions to cations, so they compare only between sites with like neighbours, and to about 0.03 electron. A positive imbalance makes Vzz more positive, but uneven p orbitals, which aren't counted, often outweigh it.", "The gradient at Au is less sure than the known error says. Those of linear gold(I) were 11 to 38% too small, and those of square-planar gold(III) up to 1.9 mm/s off, most of all where the measured one is near zero.", "At Y, Al1 and Al2, a coarser mesh of k-points may change the gradient by up to a quarter, or by 0.04 × 10²¹ V/m² where it is small."]}, "run_times": {"this_property": ["r²SCAN single point with electric field gradients (8 atoms, 2,366 k-points): 94 s on 4 vCPUs (Intel Xeon).", "r²SCAN single point with electric field gradients on a coarser k-mesh as a check (8 atoms, 1,210 k-points): 38 s on 4 vCPUs (Intel Xeon).", "r²SCAN single point (8 atoms, 576 k-points): 27 s on 4 vCPUs (Intel Xeon).", "Together these used 11 vCPU-minutes."]}}